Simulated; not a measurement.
{"formula": "MgCdTe2", "space_group": "Cm", "property": "point defect", "of": {"defect": "Cd on Mg's site", "site": ["Mg", "2a", 0.2507, 0, 0.7508]}, "method": {"name": "r²SCAN+rVV10 supercell at one k-point, searched from several starting structures in PBEsol, corrected for its size, and set against HSE06's band edges", "program": "VASP 6.6.1, with our DFT code for the band edges and the permittivity, and pydefect 0.10.1 for the correction", "known_error": "This sort of defect wasn't checked systematically, but donors' levels deeper than 0.1 eV were 0.4 eV from measured ones on average, and anion vacancies' 0.6 eV; formation energies were 0.5 eV off for Schottky and Frenkel pairs, nearly all in halides, and a like calculation of neutral oxygen vacancies was 0.8 eV off."}, "notes": ["Charges from +2 to −2 were calculated, in a supercell of 48 atoms whose images lie 12.1 Å apart. There, at one mean-value k-point, away from Γ, VASP relaxed 18 defect structures with PBEsol, and then, with r²SCAN+rVV10, the best at each charge that the defect held. A relaxation stops, often at its first step in the second functional, once it is predicted to gain under 4 meV more in the first or 8 meV in the second, and that gain is counted. One that runs out of steps may have up to 50 meV left. The size correction (after Kumagai and Oba) uses a static permittivity of 8.6 to 8.7 by axis. Of two sites it is on the one that is lowest at a charge of 0, by 0.00 eV in PBEsol. Its other charges were started only there, and on another site its levels may differ.", "An electron that might trap itself beside it wasn't sought. Only the nearest neighbours are listed, so longer bonds may be left out.", "The remaining notes are on the crystal's structure and ground state.", "The gap in r²SCAN+rVV10 is typically 20 to 30% too narrow, by our tests.", "With spin–orbit coupling a gap in r²SCAN+rVV10 is usually too narrow, so it needn't be nearer the real one than the gap without."], "caution": "Some of these results are doubtful; see the notes after them.", "structure": {"cell": {"a": 15.197, "b": 4.586, "c": 7.92, "beta": 100.07}, "sites": [["Mg", "2a", 0, 0, 0], ["Mg", "2a", 0.2507, 0, 0.7508], ["Cd", "2a", 0.5011, 0, 0.5003], ["Cd", "2a", 0.7504, 0, 0.2471], ["Te", "2a", 0.065, 0, 0.6922], ["Te", "2a", 0.3123, 0, 0.4398], ["Te", "2a", 0.5613, 0, 0.1826], ["Te", "2a", 0.814, 0, 0.9322]], "relaxed_in": "r²SCAN+rVV10", "starting_structure": "a calculated one from the Alexandria database"}, "values": {"host_band_gap_eV": 2.39, "stable_charges": [0], "transition_levels": [], "formation_energy_with_fermi_level_at_valence_band_top_eV": {"0": -0.01}, "formation_energy_with_fermi_level_in_mid_gap_eV": -0.01, "growth_for_these_energies": {"favours_the_defect": "most", "chemical_potentials_from_elements_at_0_K_eV": {"Cd": 0.0, "Mg": -1.02}, "in_equilibrium_with": ["solid CdTe from the Materials Project", "solid MgTe from the Materials Project"]}}, "ground_state": {"method": "r²SCAN+rVV10", "program": "our DFT code", "energy_above_hull_meV_per_atom": 2, "magnetic_order": "none"}, "notes_on_the_results": {"notes": ["Aligned by the mean electrostatic potential, HSE06's valence-band top lies 0.25 eV below r²SCAN+rVV10's, and its conduction-band bottom 0.10 eV above r²SCAN+rVV10's, whose gap is 2.04 eV with the supercell's settings. These values leave out spin–orbit coupling, which narrows the ground state's gap by 0.25 eV. Unless it is said below, a deep level stays put while those edges move, so its depth changes by that edge's shift.", "The defect is neutral at every Fermi level, with no level in the gap.", "At a charge of 0, it has 4 Te at 2.81 Å, where Mg had 4 Te at 2.78 Å.", "These energies put the crystal 2 meV per atom above its competing phases of other formulas, which is within the functional's error, so it is taken as level with them, which narrows the chemical potentials' range or fixes them.", "With the Fermi level at the valence-band top, the formation energy is 1.03 eV at a charge of +2. By these runs that charge is never stable, and in a larger cell the defect may not keep it.", "When neutral it costs about nothing, so it mixes freely with the host."]}, "run_times": {"this_property": ["Our DFT code, r²SCAN single point, 2 runs (8 atoms): 9 s (36 k-points) and 25 s (128 k-points) on 4 vCPUs.", "Our DFT code, r²SCAN single point with band energies (8 atoms, 36 k-points, bands at 100 k-points): 13 s on 16 vCPUs (AMD EPYC).", "Our DFT code, r²SCAN single point with band energies, 4 runs (8 atoms): from 8 s (36 k-points, bands at 10 k-points) to 24 s (80 k-points, bands at 4 k-points) on 4 vCPUs (AMD EPYC), summing to 51 s.", "Our DFT code, HSE06 single point with band energies (8 atoms, 36 k-points, bands at 1 k-point): 64 s on 16 vCPUs (AMD EPYC).", "Our DFT code, r²SCAN DFPT Γ-point phonons, permittivity and Born charges with their ground state (8 atoms, 72 k-points, further k-points of its own for the field's response): 1.8 min on 16 vCPUs (AMD EPYC).", "pydefect, finite-size charge corrections, 14 runs: 2 s each on 4 vCPUs (AMD EPYC), summing to 28 s.", "Its runs, timed or not, include those on the perfect crystal, and any on an element, but not those behind its hull of competing phases."]}}